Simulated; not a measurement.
{"formula": "HgIn2Se4", "space_group": "I-4", "property": "relaxed structure and ground state", "method": {"name": "MS2", "program": "VASP 6.6.1", "in_general": "The crystal is relaxed with density functional theory in VASP, a plane-wave PAW code, using MS2, a meta-GGA functional, with spin. DFT starts from a learned potential's guess (PET-MAD or PET-OMat) where that lies near the starting structure, and from the starting structure too where the guess goes far. A few collinear magnetic orders are tried wherever a moment survives, and the relaxation keeps the starting symmetry unless such an order lowers it. All this is at 0 K, for perfectly ordered crystals, without zero-point energy, spin–orbit coupling, a Hubbard U or long-range dispersion forces. VASP gives the energies, forces and stresses, and our own optimiser moves the atoms and the cell, with the stress corrected for the finite cutoff. In our tests, runs on one structure settled in states up to 0.17 eV per atom apart, and volumes were up to 8% too small."}, "structure": {"cell": {"a": 5.918, "c": 11.643}, "sites": [["Hg", "2a", 0, 0, 0], ["In", "2b", 0, 0, 0.5], ["In", "2c", 0, 0.5, 0.25], ["Se", "8g", 0.226, 0.2641, 0.637]], "relaxed_in": "MS2", "starting_structure": "a measured one from the Crystallography Open Database", "before_relaxation": {"space_group": "I-4", "cell": {"a": 5.764, "c": 11.8}, "sites": [["Hg", "2a", 0, 0, 0], ["In", "2b", 0, 0, 0.5], ["In", "2c", 0, 0.5, 0.25], ["Se", "8g", 0.23, 0.27, 0.637]]}}, "values": {"volume_Å3_per_atom": 29.13, "density_g_per_cm3": 6.08, "formation_energy_eV_per_atom": -0.464, "band_gap_eV": 0.94, "least_direct_gap_eV": 0.94, "magnetic_order": "none"}, "measured": ["Measured at an unlisted temperature: a = 5.764 Å and c = 11.800 Å (Hahn et al., Zeitschrift für anorganische und allgemeine Chemie 279, 241, 1955; COD 1537377). The relaxed volume is 4.0% larger. In the measured cell, the relaxed fractional coordinates put every atom within 0.05 Å of its measured place."], "notes_on_the_results": {"notes": ["Relaxed HgIn₂Se₄: space group I-4, 7 atoms in the primitive cell, 29.13 Å³ per atom, 6.08 g/cm³", "Neighbours: Hg has 4 Se at 2.67 Å [HgSe₄ tetrahedron]. In1 has 4 Se at 2.60 Å [InSe₄ tetrahedron, angles 104 to 112°]. In2 has 4 Se at 2.61 Å [InSe₄ tetrahedron, angles 105 to 119°]. Se has 2 In at 2.60 and 2.61 Å and 1 Hg at 2.67 Å.", "Formation energy: −0.464 eV per atom, from solid Hg (space group R-3m), tetragonal In (space group I4/mmm) and trigonal Se (space group P3_121).", "Magnetism: no moments survive from a start with parallel spins.", "Band gap (MS2): 0.94 eV, direct, at Γ."]}, "run_times": {"this_calculation": ["VASP, MS2 single point, 3 runs (7 atoms): from 2.5 min (5×5×5 k-mesh) to 5.9 min (128 k-points) on 4 vCPUs, summing to 11 min.", "The learned potential PET-OMat, finite-difference Hessian to precondition DFT's relaxation (7 atoms): 11 s on 4 vCPUs (AMD EPYC).", "VASP, MS2 relaxation (7 atoms, 4×4×4 k-mesh, 3 steps): 2.7 min on 16 vCPUs (AMD EPYC).", "VASP, MS2 single point with band energies (7 atoms, 5×5×5 k-mesh, bands at 100 k-points): 4.7 min on 16 vCPUs (AMD EPYC).", "Together these used 2.7 vCPU-hours."]}}